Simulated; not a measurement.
{"formula": "SiS2", "space_group": "I-42d", "property": "point defect", "of": {"defect": "Si vacancy"}, "method": {"name": "HSE06 supercell at one k-point, with the atoms held where r²SCAN left them after a search in PBEsol, and corrected for its size", "program": "VASP 6.6.1, with our DFT code for the band gap and the permittivities, and pydefect 0.10.1 for the correction", "known_error": "This sort of defect wasn't checked systematically, but donors' levels deeper than 0.1 eV were 0.3 eV from measured ones on average, and anion vacancies' 0.5 eV."}, "notes": ["Charges from +4 to −4 were calculated, in a supercell of 48 atoms whose images lie 11.1 Å apart. There, at one mean-value k-point, away from Γ, VASP relaxed 58 defect structures with PBEsol, and then, with r²SCAN, the best at each charge that the defect held. A relaxation stops, often at its first step in the second functional, once it is predicted to gain under 4 meV more in the first or 8 meV in the second, and that gain is counted. One that runs out of steps may have up to 50 meV left. The size correction (after Kumagai and Oba) uses a static permittivity of 6.7 to 7.7 by axis.", "At a charge of −2 or above, the vacancy's holes can bond the anions around it in many ways. So further starting structures brought those anions together, or moved one towards the empty site. The most promising new structures, if any, were also relaxed in r²SCAN, and count where it finds them clearly lower. A still lower one isn't ruled out.", "Only the nearest neighbours are listed, so longer bonds may be left out.", "The remaining notes are on the crystal's structure and ground state.", "The measured crystal that matches it was made under high pressure, and may be only metastable at normal pressure.", "A real form can lie above another if it is made at high pressure or temperature. DFT can also misrank two forms, as r²SCAN puts rutile above anatase, and hcp Co above bcc.", "The gap in r²SCAN is typically 20 to 30% too narrow, by our tests."], "caution": "Some of these results are doubtful; see the notes after them.", "structure": {"cell": {"a": 5.553, "c": 8.7}, "sites": [["Si", "4a", 0, 0, 0], ["S", "8d", 0.2177, 0.25, 0.125]], "relaxed_in": "r²SCAN", "starting_structure": "a measured one from the Crystallography Open Database"}, "values": {"host_band_gap_eV": 4.2, "stable_charges": [2, 0, -2, -4], "further_charges_may_be_stable": true, "transition_levels": [{"charges": "+2/0", "above_valence_band_eV": 1.01, "below_conduction_band_eV": 3.19}, {"charges": "0/-2", "above_valence_band_eV": 2.75, "below_conduction_band_eV": 1.45}, {"charges": "-2/-4", "above_valence_band_eV": 3.88, "below_conduction_band_eV": 0.32}]}, "ground_state": {"method": "r²SCAN", "program": "our DFT code", "energy_above_hull_meV_per_atom": 22, "magnetic_order": "none"}, "notes_on_the_results": {"notes": ["VASP then ran HSE06 on eight of the defect's structures and on the perfect cell, with the atoms held. Those are the states that were stable in r²SCAN or might become so, and the hybrid hasn't tested any other charge. The valence-band top is the perfect cell's highest level, moved by r²SCAN's step from its k-point to the true top, and the gap of 4.2 eV is HSE06's by our DFT code.", "As the Fermi level rises through the gap, the defect's charge goes from +2 to 0, then −2, then −4. (+2/0) lies 1.01 eV above the valence-band top and 3.19 eV below the conduction-band bottom. It takes more than one electron at once (negative U), and there the charge +1 lies 0.21 eV higher. (0/−2) lies 2.75 eV above the valence-band top and 1.45 eV below the conduction-band bottom. It takes more than one electron at once, but there the charge −1 lies 0.07 eV higher, so near that a negative U isn't shown. (−2/−4) lies 3.88 eV above the valence-band top and 0.32 eV below the conduction-band bottom. It takes more than one electron at once, but there the charge −3 lies 0.08 eV higher, so near that a negative U isn't shown.", "Counting from the valence-band top, the study from r²SCAN's energies, in the same gap, has (+2/0) at 0.98 eV; (0/−1) at 2.62 eV; (−1/−2) at 2.70 eV; (−2/−3) at 3.73 eV; (−3/−4) at 3.81 eV.", "At a charge of −4, its 4 nearest S (at first 2.14 Å away) move about 0.1 Å outwards. At a charge of −2, its 4 nearest S (at first 2.14 Å away) move by up to 0.2 Å outwards and 0.6 Å inwards, and two S have formed a bond of 2.10 Å. At a charge of 0, its 4 nearest S (at first 2.14 Å away) move about 0.35 Å inwards, and 4 atoms have between them formed 2 S–S bonds of 2.11 Å. At a charge of +2, one S atom nearby moves 2.8 Å, into the empty site, and then has 2 S at 2.00 to 2.09 Å, while one other S atom moves 2.8 Å, and 4 atoms have between them formed 3 S–S bonds of 2.00 to 2.09 Å.", "HSE06 often makes so wide a gap too narrow, by a few tenths of an eV or, in the widest, by over 2 eV, so levels may lie further from one edge or both than is given, and one just inside the true gap may be missed.", "The remaining notes are on the crystal's structure and ground state.", "The crystal lies 22 meV per atom above another structure of this formula, one built by analogy with a form of GeS₂, in space group P2_1/c, whose strongest bonds, judged by their lengths, form layers."]}, "run_times": {"this_property": ["Our DFT code, r²SCAN single point (6 atoms, 75 k-points): 5 s on 4 vCPUs (AMD EPYC).", "Our DFT code, HSE06 single point with band energies (6 atoms, 75 k-points, bands at 2 k-points): 17 s on 16 vCPUs (AMD EPYC).", "Our DFT code, r²SCAN single point with band energies (6 atoms, 128 k-points, bands at 4 k-points): 5 s on 4 vCPUs (AMD EPYC).", "Our DFT code, r²SCAN DFPT Γ-point phonons, permittivity and Born charges with their ground state (6 atoms, 75 k-points, further k-points of its own for the field's response): 19 s on 4 vCPUs (AMD EPYC).", "pydefect, finite-size charge corrections, 63 runs: 1 to 4 s each on 4 vCPUs, summing to 2.5 min.", "Its runs, timed or not, include those on the perfect crystal, and the semilocal search for the defect's structures."]}}